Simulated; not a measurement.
{"formula": "Na2MnInSe4", "space_group": "P2/m", "property": "orbital make-up of the electronic states", "method": {"name": "r²SCAN, with Löwdin's projections of the states", "program": "our DFT code", "known_error": "In our tests on 61 crystals, our DFT code and VASP agreed within 0.05 eV on a centre and 1 point on a share nine times in ten, but another choice of orbitals often changes a share by 10 to 60% of itself, and typically moves a centre by 0.1 eV, or by 0.3 for an early metal's d and 0.7 for a metal's p."}, "notes": ["Our DFT code projects the states on free atoms' orbitals, made orthogonal by Löwdin's method, and our own script averages over energy, so counts and shares are approximate.", "A shell's centre is the mean energy of the middle 80% of its filled states, over all its element's atoms, and its marks are the means around their 10% and 90% points. Its count includes its share of the bonds, so a formally empty shell has one too.", "Energies are from the Fermi level, and states are counted down to −12 eV, or −17 for In 5s, In 5p and Se 4p. A shell may have gaps between its marks, so its centre is a mean and needn't be a level. Weight in a distant band can pull a mark far out, and the centre too.", "Densities of states are of both spins, and are converged to about 5%, except beside narrow peaks and in dips. Those at the Fermi level are averaged over about 0.1 eV, so beside a steep edge they take in its tail.", "The rest of the states lies in shells that aren't named, such as most elements' outer s, or in no orbital, as between the atoms. Most metals' empty p shells aren't projected on, so their neighbours' counts and shares take in part of that weight.", "These states are calculated without spin–orbit coupling, which would split In 5p and Se 4p.", "The remaining notes are on the crystal's structure and ground state.", "Without a U, r²SCAN can turn an insulating sulfide or selenide with moments into a metal, as r²SCAN did GaV₄S₈ in our tests, though most such metals had no gap in HSE06 either.", "r²SCAN can give a metal moments that are too large, or that the real one lacks, and can choose the wrong order."], "structure": {"cell": {"a": 6.721, "b": 3.921, "c": 7.283, "beta": 107.84}, "sites": [["Na", "1a", 0, 0, 0], ["Na", "1e", 0.5, 0.5, 0], ["Mn", "1f", 0, 0.5, 0.5], ["In", "1g", 0.5, 0, 0.5], ["Se", "2m", 0.2292, 0, 0.713], ["Se", "2n", 0.2468, 0.5, 0.2842]], "relaxed_in": "r²SCAN", "starting_structure": "a calculated one from the Alexandria database"}, "values": {"filled_shells": {"Mn 3d": {"electrons_per_atom": 5.2, "centre_eV": -3.37, "lower_mark_eV": -4.3, "upper_mark_eV": -1.7}, "In 5s": {"electrons_per_atom": 1.0, "centre_eV": -6.3, "lower_mark_eV": -12.8, "upper_mark_eV": -4.3}, "In 5p": {"electrons_per_atom": 1.6, "centre_eV": null, "lower_mark_eV": null, "upper_mark_eV": -2.0}, "Se 4p": {"electrons_per_atom": 4.9, "centre_eV": -2.48, "lower_mark_eV": -4.6, "upper_mark_eV": -0.9}}, "states_at_the_fermi_level_per_eV_per_atom": 0.22, "mean_states_per_eV_per_atom_in_ranges_from_the_fermi_level": {"−1.5 to 0 eV": 0.5, "−0.3 to 0 eV": 0.21, "0 to 0.3 eV": 0.29, "0 to 1.5 eV": 0.11}, "shares_at_the_fermi_level_percent": {"Se 4p": 72, "Mn 3d": 23, "In 5p": 1, "the rest": 4}, "states_at_the_fermi_level_per_eV_per_atom_of_its_element": {"Mn 3d": 0.4, "In 5s": 0.002, "In 5p": 0.014, "Se 4p": 0.32}}, "ground_state": {"method": "r²SCAN", "program": "our DFT code", "energy_above_hull_meV_per_atom": 17, "magnetic_order": "ferromagnetic"}, "notes_on_the_results": {"notes": ["Part of In 5p lies far down, among the s bands, which pull its lower mark down to −13.0 eV, and can pull its centre too, which comes out at −6.31 eV, so neither is given as a value.", "Within 1.5 eV of the Fermi level the density of states, per eV and atom and averaged over about 0.1 eV, is highest (0.81) at −0.95 eV. Within 1.5 eV of the Fermi level it is lowest (0.003) at +0.60 eV."]}, "run_times": {"this_property": ["Our DFT code, r²SCAN single point with density of states (8 atoms, 270 k-points, 1,870-point k-mesh for the density of states, spin-polarised): 47 s on 16 vCPUs (AMD EPYC)."]}}